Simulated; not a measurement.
{"formula": "C12H13NO3S", "space_group": "P2_1", "property": "Bader charges", "method": {"name": "r²SCAN+rVV10, with Bader's analysis of the density", "program": "our DFT code", "known_error": "In our tests on over 100 crystals, our DFT code's and VASP's mean charges of an element differed by 0.01 e in the median, and by about 0.3 e at most, in perchlorates, where our DFT code's match a calculation with all the electrons."}, "notes": ["Sites are numbered by element in the order of the structure's list, and are given only where an element's atoms differ by 0.05 e or more.", "A Bader charge is not an oxidation state: in a salt it's usually smaller, and in an alloy it also counts how the atoms share the space.", "Our own script averages the atoms' charges, and gives any maximum of the density on a bond between two like atoms of a non-metal or metalloid to those atoms.", "The remaining notes are on the crystal's structure and ground state.", "In a crystal of molecules, the gap in r²SCAN+rVV10 was typically 35 to 45% narrower than by G₀W₀ in our tests."], "values": {"mean_charges_e": {"C": 0.3, "H": 0.09, "O": -1.19, "N": -1.28, "S": 0.1}, "charges_of_unlike_sites_e": {"C1": -0.01, "C2": 0.44, "C3": -0.02, "C4": 0.38, "C5": -0.03, "C6": -0.17, "C7": 0.94, "C8": 2.14, "C9": -0.01, "C10": -0.02, "C11": -0.04, "C12": -0.02, "H1": 0.04, "H2": 0.06, "H3": 0.03, "H4": 0.06, "H5": 0.04, "H6": 0.04, "H7": 0.11, "H8": 0.01, "H9": 0.08, "H10": 0.05, "H11": 0.53, "H12": 0.08, "H13": 0.05, "O1": -1.13, "O2": -1.18, "O3": -1.27}, "mean_basin_volumes_Å3": {"C": 9.3, "H": 6.5, "O": 16.9, "N": 13.7, "S": 26.5}}, "structure": {"cell": {"a": 9.106, "b": 5.436, "c": 11.905, "beta": 94.86}, "sites": [["C", "2a", 0.0471, 0.0311, 0.1793], ["C", "2a", 0.0775, 0.5, 0.9105], ["C", "2a", 0.1744, 0.3677, 0.4943], ["C", "2a", 0.2071, 0.3288, 0.8883], ["C", "2a", 0.2329, 0.4274, 0.3939], ["C", "2a", 0.2218, 0.1548, 0.5515], ["C", "2a", 0.2427, 0.333, 0.7649], ["C", "2a", 0.2941, 0.6885, 0.9702], ["C", "2a", 0.3374, 0.2777, 0.3483], ["C", "2a", 0.3237, -0.0004, 0.5065], ["C", "2a", 0.38, 0.0607, 0.4053], ["C", "2a", 0.4033, 0.3502, 0.242], ["H", "2a", -0.0092, 0.5972, 0.7416], ["H", "2a", 0.0353, 0.4412, 0.9895], ["H", "2a", 0.1039, 0.8558, 0.1946], ["H", "2a", 0.0945, 0.4879, 0.529], ["H", "2a", 0.1273, 0.1615, 0.151], ["H", "2a", 0.1974, 0.5956, 0.3508], ["H", "2a", 0.1868, 0.1413, 0.9151], ["H", "2a", 0.3468, 0.5094, 0.2028], ["H", "2a", 0.359, 0.8328, 0.5507], ["H", "2a", 0.3994, 0.1994, 0.1811], ["H", "2a", 0.4292, 0.3849, 0.9684], ["H", "2a", 0.461, 0.9412, 0.3714], ["H", "2a", 0.5199, 0.3975, 0.2592], ["O", "2a", 0.151, 0.7344, 0.9336], ["O", "2a", 0.3166, 0.4928, 0.7277], ["O", "2a", 0.3743, 0.8529, 0.0089], ["N", "2a", 0.3227, 0.4473, 0.9589], ["S", "2a", 0.1608, 0.0846, 0.6849]], "relaxed_in": "r²SCAN+rVV10", "starting_structure": "a measured one from the Crystallography Open Database"}, "ground_state": {"method": "r²SCAN+rVV10", "program": "our DFT code", "energy_above_hull_meV_per_atom": 178, "magnetic_order": "none"}, "notes_on_the_results": {"notes": ["The basins leave out 2% of the cell, where the density is under 0.001 electrons per bohr³.", "The remaining notes are on the crystal's structure and ground state.", "Its volume ends 5% smaller than in the measured structure from which it began. The calculation leaves out thermal and zero-point expansion."]}, "run_times": {"this_property": ["Our DFT code, r²SCAN+rVV10 single point with Bader charges (60 atoms, 72 k-points): 33 s on 16 vCPUs (AMD EPYC)."]}}